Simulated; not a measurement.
{"material": "amorphous SiO₂/largely crystalline HfO₂ with an oxide layer of 75% Ta and 25% Ce", "family": "dipole layers between amorphous silica and largely crystalline hafnia", "design": {"dopant": "Ce", "codopant": "Ta", "share": 75}, "added_cations_1e14_per_cm2": {"Ce": 1.81, "Ta": 5.44}, "method": "Learned potentials made this structure. NEP89 quenched the two films, and PET-MAD relaxed them, and then, with every mass set to 25 u, melted the middle of the stack at 5000 K, held it at 3200 K for 4.5 ps, cooled it to 1400 K in 9 ps and then to 100 K, and relaxed it. r²SCAN at 500 eV (PAW, Γ point, dipole correction) then relaxed it for up to 12 steps, towards 0.12 eV/Å. Atoms tagged 0 stayed where the potentials put them, and those tagged 2 moved as one body. The undoped stacks' and crystalline oxides' values were calculated beforehand in the DFT code, with the same PAW files. A threshold shift is the vacuum step of a blank, which is the same stack with a layer of HfO₂, less this stack's.", "check_against_measurements": "This method missed its check: for six elements, differences between mean shifts were 0.32 V off, where 0.25 was allowed and predicting no change gives 0.44. That supports a large change's direction, and not its size. The other quantities are unchecked. No measured shift was compared for Ce.", "limits": "There is no silicon channel, gate metal or fixed charge, and the layer was put at the interface by hand. The potentials have no explicit long-range electrostatics. PET-MAD's energies favour large dipoles more than r²SCAN's do, so it probably exaggerates differences between layers. The slab's free faces can set its gap. The melt's height is fixed by an assumed volume for each oxide, which the added thickness mostly repeats.", "note": "This is one small glass. Its step scatters from glass to glass by 0.6 to 1.2 V, depending on the layer, so only the mean of many is a prediction. A state's shares are as the DFT code divides it among the atoms, and another division would give other shares.", "zero_of_the_shifts": "The blank only adds HfO₂ to HfO₂, which should shift nothing, yet its vacuum step lies 0.26 ± 0.05 V from that of the stack with no layer, for an unknown cause. So the zero of these shifts is unsure by about that much, and those from the blank were mostly more negative than the measured ones.", "threshold_shift_of_all_cells_V": {"mean": -0.377, "standard_error": 0.063, "cells": 125, "mean_from_the_stack_with_no_layer": -0.113}, "r2SCAN": {"vacuum_step_hafnia_less_silica_eV": -1.528, "slab_gap_eV": 1.39, "highest_filled_state_shares": {"Si": 0.0, "O": 0.93, "Hf": 0.06, "Ta": 0.0, "Ce": 0.0}, "lowest_empty_state_shares": {"Si": 0.0, "O": 0.03, "Hf": 0.0, "Ta": 0.0, "Ce": 0.96}, "threshold_shift_V": -0.251, "largest_force_left_eV_per_angstrom": 0.163, "dopants": {"Ce": {"effective_coordination_number": 4.53, "oxygen_bond_angstrom": 2.236, "share_of_its_oxygens_on_Si": 0.5, "share_of_its_oxygens_on_Hf": 0.25}, "Ta": {"effective_coordination_number": 4.87, "oxygen_bond_angstrom": 1.94, "share_of_its_oxygens_on_Si": 0.25, "share_of_its_oxygens_on_Hf": 0.64}}, "Si_O_Si_bridges": 42, "oxygens_on_one_Si": 12, "O_O_bonds": 0}, "structure_from_the_learned_potentials": {"cell_angstrom": [10.5, 10.5, 30.0], "elements": "Si O O Si O O O O O O O O O O Si O O O O Si O Si O Si O O O Si O O Si O Si Si O O O O O Si O O Si Si Si Si Si O O O O O O Si Si O O O Si Si Si Si O O O O O O Si Si O O O O O Hf O O Hf Hf O O O Hf Hf O Hf O Hf O O Hf O O O O O O O O O O Hf Hf O Hf O Hf Hf Hf O O Hf O O O O O O O O Hf O O O O O O Hf O O Hf O Hf Hf O Hf O Hf Hf Hf O O O O Ta O O O O Ce O O Ta O O O O Ta Ta O O Ta Ce O Ta O O O O O", "tags": "011000001100101101111111010100100110011011101011111001101100001100000110122221121212221222111222221221211121111121112211121121211222111122212122111111111111111111111111111", "positions_angstrom": [[5.218, 5.362, 8.122], [0.894, 6.154, 12.107], [8.247, 3.826, 9.454], [4.324, 3.213, 6.233], [1.137, 1.319, 6.049], [6.629, 0.207, 6.251], [0.399, 10.289, 8.203], [4.559, 6.758, 7.563], [5.064, 3.835, 11.782], [0.674, 0.028, 10.957], [2.836, 3.386, 5.591], [2.194, 7.564, 6.779], [0.584, 8.011, 10.163], [7.838, 1.337, 8.368], [1.828, 3.55, 9.444], [9.281, 6.127, 10.28], [4.456, 1.588, 6.362], [9.094, 9.56, 9.857], [9.593, 2.194, 13.957], [8.392, 1.309, 13.391], [5.486, 5.339, 9.683], [4.339, 9.844, 9.586], [3.368, 0.281, 10.49], [5.951, 2.483, 12.025], [0.028, 6.51, 5.63], [4.385, 3.518, 14.758], [10.154, 7.907, 7.784], [10.298, 7.013, 11.225], [5.563, 3.87, 5.357], [4.366, 4.037, 7.655], [7.606, 0.692, 16.137], [4.326, 9.26, 6.41], [7.028, 4.199, 6.059], [9.473, 4.886, 9.256], [9.546, 7.682, 12.518], [3.38, 8.829, 8.775], [7.637, 2.713, 6.267], [5.16, 8.879, 10.606], [5.081, 1.507, 13.026], [1.472, 2.885, 6.327], [1.534, 3.87, 15.594], [6.301, 7.659, 12.614], [4.861, 7.883, 11.892], [0.607, 7.782, 6.46], [1.78, 0.338, 14.081], [0.201, 0.11, 6.582], [9.564, 0.214, 10.901], [3.503, 1.988, 16.762], [7.788, 0.242, 14.53], [7.357, 2.46, 12.875], [4.19, 6.412, 11.573], [1.792, 2.91, 7.919], [9.182, 0.542, 6.27], [4.39, 4.987, 10.832], [7.896, 2.264, 9.688], [9.522, 5.233, 7.68], [6.502, 2.045, 10.533], [0.437, 4.319, 9.626], [10.381, 8.952, 9.016], [7.81, 1.194, 6.767], [5.103, 0.162, 6.803], [3.623, 8.076, 7.349], [3.048, 4.496, 10.021], [9.216, 1.718, 10.449], [5.194, 0.178, 8.411], [0.514, 9.245, 5.746], [6.644, 5.122, 7.354], [0.252, 3.848, 5.854], [9.777, 5.136, 6.093], [2.022, 0.905, 11.119], [1.824, 2.325, 10.464], [8.309, 4.967, 5.371], [8.734, 2.242, 19.457], [5.456, 8.517, 22.818], [5.458, 5.798, 22.634], [1.96, 7.052, 24.216], [1.959, 5.799, 22.634], [2.457, 10.406, 18.832], [8.734, 6.225, 20.584], [5.454, 1.797, 24.207], [7.257, 10.16, 20.808], [3.705, 0.504, 24.572], [3.66, 9.754, 20.959], [7.206, 9.634, 23.104], [0.207, 4.39, 23.122], [1.954, 3.272, 22.825], [1.984, 0.294, 16.941], [7.203, 2.944, 24.642], [8.953, 1.797, 24.21], [8.956, 3.275, 22.829], [5.287, 8.437, 15.126], [5.302, 6.002, 20.608], [1.122, 2.236, 17.641], [7.205, 8.198, 24.638], [1.95, 0.548, 22.621], [8.96, 5.803, 22.64], [8.953, 0.55, 22.621], [1.958, 8.519, 22.818], [10.442, 7.128, 20.179], [0.204, 2.943, 24.643], [5.455, 0.546, 22.62], [2.054, 1.124, 12.729], [3.706, 4.387, 23.114], [2.083, 0.746, 20.614], [1.865, 4.509, 18.729], [7.211, 8.846, 18.815], [3.708, 8.2, 24.637], [1.976, 5.91, 20.357], [10.488, 3.44, 19.193], [7.192, 3.575, 19.175], [5.406, 7.395, 18.092], [8.475, 7.279, 18.14], [5.457, 7.05, 24.217], [2.589, 6.922, 14.902], [3.761, 7.204, 20.314], [7.121, 4.631, 21.001], [7.203, 0.502, 24.577], [3.71, 5.755, 24.589], [7.403, 9.836, 16.973], [9.125, 9.494, 19.116], [0.365, 4.622, 20.929], [3.707, 9.635, 23.1], [8.925, 4.869, 19.207], [3.659, 1.868, 20.625], [7.207, 5.756, 24.594], [9.096, 7.282, 15.157], [8.957, 8.521, 22.826], [0.319, 9.921, 21.061], [9.215, 0.486, 20.474], [5.457, 3.271, 22.823], [0.214, 5.756, 24.597], [1.953, 1.797, 24.209], [3.904, 5.044, 16.856], [5.27, 0.677, 20.492], [8.815, 5.685, 16.622], [3.628, 4.816, 21.03], [0.208, 9.637, 23.102], [0.202, 0.502, 24.577], [8.959, 7.054, 24.222], [3.641, 8.682, 18.887], [7.206, 4.389, 23.119], [6.075, 2.026, 19.352], [3.704, 2.944, 24.638], [0.211, 8.2, 24.636], [0.448, 1.86, 20.366], [10.223, 2.894, 15.663], [1.866, 7.554, 18.83], [8.86, 1.656, 16.447], [6.828, 6.356, 15.845], [6.229, 1.585, 15.99], [0.458, 6.749, 14.089], [7.137, 4.45, 17.288], [0.132, 6.59, 17.066], [10.5, 7.992, 18.295], [9.785, 3.902, 17.256], [1.484, 9.255, 14.176], [3.284, 0.298, 14.842], [3.221, 9.107, 16.787], [2.577, 3.64, 17.07], [5.617, 5.742, 17.198], [7.02, 7.302, 20.389], [9.62, 4.64, 14.975], [4.685, 1.822, 14.926], [7.31, 8.15, 14.366], [0.98, 1.158, 15.24], [3.442, 8.536, 14.818], [8.839, 0.138, 12.343], [0.495, 9.474, 17.236], [5.494, 4.886, 18.981], [3.825, 8.616, 12.902], [5.368, 9.794, 18.985]]}, "structure_after_r2SCAN": {"cell_angstrom": [10.5, 10.5, 30.0], "elements": "Si O O Si O O O O O O O O O O Si O O O O Si O Si O Si O O O Si O O Si O Si Si O O O O O Si O O Si Si Si Si Si O O O O O O Si Si O O O Si Si Si Si O O O O O O Si Si O O O O O Hf O O Hf Hf O O O Hf Hf O Hf O Hf O O Hf O O O O O O O O O O Hf Hf O Hf O Hf Hf Hf O O Hf O O O O O O O O Hf O O O O O O Hf O O Hf O Hf Hf O Hf O Hf Hf Hf O O O O Ta O O O O Ce O O Ta O O O O Ta Ta O O Ta Ce O Ta O O O O O", "tags": "011000001100101101111111010100100110011011101011111001101100001100000110122221121212221222111222221221211121111121112211121121211222111122212122111111111111111111111111111", "positions_angstrom": [[5.218, 5.362, 8.122], [0.983, 6.313, 12.151], [8.294, 3.854, 9.457], [4.324, 3.213, 6.233], [1.137, 1.319, 6.049], [6.629, 0.207, 6.251], [0.399, 10.289, 8.203], [4.559, 6.758, 7.563], [5.131, 3.87, 11.754], [0.727, 0.054, 10.971], [2.836, 3.386, 5.591], [2.194, 7.564, 6.779], [0.612, 8.038, 10.157], [7.838, 1.337, 8.368], [1.87, 3.576, 9.43], [9.338, 6.136, 10.316], [4.456, 1.588, 6.362], [9.112, 9.573, 9.855], [9.828, 2.296, 13.741], [8.554, 1.423, 13.301], [5.517, 5.361, 9.674], [4.362, 9.834, 9.569], [3.413, 0.266, 10.491], [6.051, 2.543, 12.002], [0.028, 6.51, 5.63], [4.941, 3.721, 14.598], [10.154, 7.907, 7.784], [10.338, 7.059, 11.237], [5.563, 3.87, 5.357], [4.366, 4.037, 7.655], [7.925, 0.888, 16.061], [4.326, 9.26, 6.41], [7.028, 4.199, 6.059], [9.519, 4.91, 9.261], [9.545, 7.796, 12.469], [3.38, 8.829, 8.775], [7.637, 2.713, 6.267], [5.246, 8.869, 10.526], [5.211, 1.524, 12.962], [1.472, 2.885, 6.327], [1.851, 3.994, 15.496], [6.467, 7.653, 12.486], [4.996, 7.903, 11.832], [0.607, 7.782, 6.46], [1.991, 0.474, 14.072], [0.201, 0.11, 6.582], [9.623, 0.25, 10.85], [3.852, 2.224, 16.564], [8.062, 0.371, 14.49], [7.47, 2.556, 12.851], [4.261, 6.451, 11.573], [1.792, 2.91, 7.919], [9.182, 0.542, 6.27], [4.433, 5.018, 10.828], [7.956, 2.29, 9.66], [9.522, 5.233, 7.68], [6.584, 2.079, 10.525], [0.493, 4.366, 9.621], [10.381, 8.952, 9.016], [7.81, 1.194, 6.767], [5.103, 0.162, 6.803], [3.623, 8.076, 7.349], [3.083, 4.528, 10.027], [9.307, 1.749, 10.371], [5.194, 0.178, 8.411], [0.514, 9.245, 5.746], [6.644, 5.122, 7.354], [0.252, 3.848, 5.854], [9.777, 5.136, 6.093], [2.082, 0.929, 11.098], [1.878, 2.337, 10.424], [8.309, 4.967, 5.371], [9.205, 2.477, 19.326], [5.922, 8.785, 22.691], [5.924, 6.066, 22.507], [2.426, 7.32, 24.089], [2.425, 6.067, 22.507], [2.877, 10.606, 18.763], [9.216, 6.413, 20.45], [5.92, 2.065, 24.08], [7.726, 10.4, 20.7], [4.171, 0.772, 24.445], [4.107, 10.029, 20.85], [7.672, 9.903, 22.977], [0.673, 4.658, 22.995], [2.42, 3.54, 22.698], [2.396, 0.541, 16.904], [7.669, 3.212, 24.514], [9.419, 2.065, 24.083], [9.422, 3.543, 22.702], [5.655, 8.571, 14.984], [5.758, 6.239, 20.464], [1.737, 2.431, 17.822], [7.671, 8.467, 24.511], [2.416, 0.817, 22.494], [9.426, 6.071, 22.513], [9.419, 0.818, 22.494], [2.424, 8.787, 22.691], [10.882, 7.394, 20.058], [0.67, 3.212, 24.516], [5.921, 0.814, 22.493], [2.175, 1.217, 12.688], [4.172, 4.655, 22.987], [2.532, 1.06, 20.494], [2.246, 4.835, 18.608], [7.682, 9.077, 18.754], [4.174, 8.469, 24.51], [2.427, 6.181, 20.234], [10.935, 3.663, 19.112], [7.641, 3.783, 19.04], [5.805, 7.546, 17.973], [8.931, 7.517, 18.018], [5.923, 7.319, 24.09], [2.929, 7.159, 14.941], [4.212, 7.45, 20.226], [7.616, 4.849, 20.862], [7.669, 0.77, 24.45], [4.176, 6.024, 24.462], [7.824, 10.103, 16.989], [9.597, 9.709, 19.026], [0.744, 4.919, 20.806], [4.173, 9.903, 22.973], [9.372, 5.13, 18.968], [4.14, 2.128, 20.486], [7.673, 6.024, 24.467], [9.479, 7.524, 15.117], [9.423, 8.79, 22.699], [0.797, 10.184, 20.928], [9.684, 0.731, 20.368], [5.923, 3.539, 22.696], [0.68, 6.024, 24.47], [2.419, 2.065, 24.082], [4.312, 5.179, 16.717], [5.727, 0.907, 20.377], [9.231, 5.868, 16.606], [4.083, 5.071, 20.892], [0.674, 9.905, 22.975], [0.668, 0.77, 24.45], [9.425, 7.322, 24.095], [4.08, 8.92, 18.806], [7.672, 4.657, 22.992], [6.552, 2.226, 19.209], [4.17, 3.213, 24.511], [0.677, 8.468, 24.509], [0.86, 2.161, 20.388], [10.472, 3.123, 15.409], [2.312, 7.768, 18.708], [9.133, 1.942, 16.273], [7.254, 6.521, 15.717], [6.515, 1.715, 15.942], [0.846, 7.048, 14.135], [7.56, 4.62, 17.151], [0.576, 6.787, 16.924], [10.937, 8.206, 18.178], [10.275, 4.025, 17.106], [1.687, 9.395, 14.158], [3.522, 0.437, 14.774], [3.67, 9.37, 16.738], [2.903, 3.87, 16.984], [6.018, 5.909, 17.062], [7.501, 7.504, 20.282], [9.896, 4.855, 14.827], [5.001, 2.015, 14.869], [7.717, 8.169, 14.071], [1.256, 1.377, 15.224], [3.84, 8.76, 14.793], [8.852, 0.197, 12.266], [0.927, 9.69, 17.132], [5.947, 5.084, 18.858], [4.037, 8.714, 12.858], [5.824, 9.971, 18.916]]}, "run_times": ["melt and quench of 2 cells with the learned potential PET-MAD, 64 runs (171 atoms): 2,213 to 5,624 s each on 4 vCPUs (AMD EPYC, Intel Xeon).", "r²SCAN relaxation, 128 runs (171 atoms): 453 to 12,162 s each on 16 vCPUs (AMD EPYC, Intel Xeon).", "HSE06 single point, 4 runs (171 atoms): 829 to 1,451 s each on 16 vCPUs (Intel Xeon)."]}